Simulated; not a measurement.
{"formula": "DyVO4", "space_group": "I4_1/amd", "property": "the elastic constants, and the bulk, shear and Young's moduli, in a hybrid", "method": {"name": "small strains in a hybrid, starting from the crystal as relaxed in r²SCANh", "program": "dft", "run_in": "r²SCANh", "as_run": ["The DFT code strained the relaxed crystal in r²SCANh. Its stresses are corrected for a coarse k-mesh by runs of r²SCAN."], "in_general": "The crystal is strained slightly along each independent direction, in the hybrid that relaxed it and its own magnetic order. Each cell's atoms are relaxed on a coarse k-mesh, and r²SCAN's change of stress on a fine one corrects for that, except in a magnetic or correlated insulator, or where a strain nearly closes r²SCAN's gap. The moduli are Hill's means at 0 K. The DFT code relaxes the crystal and each strained cell's atoms, and gives the stresses. Our own scripts combine them and fit the constants.", "caveats": ["Our PAW files hold the 4f electrons of Dy in the core, as those of a trivalent ion, so its 4f moments and levels are left out unless a method treats that shell by name."]}, "notes": ["The DFT code strained the relaxed crystal in r²SCANh. Its stresses are corrected for a coarse k-mesh by runs of r²SCAN."], "caution": "Some of these results are doubtful; see the notes after them.", "values": {"bulk_modulus_in_GPa": 148, "shear_modulus_in_GPa": 56, "Young's_modulus_in_GPa": 149}, "structure": {"origin_choice": 2, "cell": {"a": 7.105, "c": 6.256}, "sites": [["Dy", "4a", 0, 0.75, 0.125], ["V", "4b", 0, 0.25, 0.375], ["O", "16h", 0, 0.0663, 0.2012]], "relaxed_in": "r²SCANh", "starting_structure": "a measured one from the Crystallography Open Database"}, "notes_on_the_results": {"notes": ["Elastic constants in GPa (atoms relaxed under strains of about 1%, x along a and y in the plane of a and b): C₁₁ = 270, C₁₂ = 51.2, C₁₃ = 92.4, C₃₃ = 341, C₄₄ = 51.5, C₆₆ = 18.5.", "A polycrystal, by Hill's mean: bulk modulus 148 GPa, shear modulus 56.0 GPa, Young's modulus 149 GPa, Poisson's ratio 0.33. The crystal is so anisotropic that the mean is only a rough guide, since Reuss's and Voigt's bounds put the shear modulus between 44.7 and 67.3 GPa.", "Held at the hybrid's lattice and not its own, and with its atoms relaxed, r²SCAN gives a bulk modulus of 150 GPa and a shear modulus of 55.0 GPa."]}, "run_times": {"this_calculation": ["r²SCAN relaxation in a fixed cell for the elastic constants, 2 runs (12 atoms, 5×5×5 k-mesh): 20 s (3 steps) and 35 s (4 steps) on 4 vCPUs (Intel Xeon).", "r²SCAN relaxation in a fixed cell for the elastic constants, 3 runs (12 atoms, 5×5×5 k-mesh): from 15 s (4 steps) to 40 s (6 steps) on 16 vCPUs (Intel Xeon), summing to 78 s.", "r²SCANh relaxation in a fixed cell for the elastic constants, 4 runs (12 atoms, 3×3×3 k-mesh): from 29 s (1 step) to 1.9 min (3 steps) on 16 vCPUs, summing to 4.7 min.", "r²SCAN single point for the elastic constants, 8 runs (12 atoms): from 4 s (3×3×3 k-mesh) to 9 s (5×5×5 k-mesh) on 4 vCPUs, summing to 50 s.", "Together these used 1.7 vCPU-hours."]}}